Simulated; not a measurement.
{"formula": "Ni2CoS4", "space_group": "Fd-3m", "property": "vacancy", "of": {"defect": "Co vacancy", "charge": 0}, "method": {"name": "r²SCAN supercell, relaxed in a fixed cell", "program": "dft", "known_error": "In 25 pure metals the vacancy's energy was 0.3 eV from the measured one on average and up to 1.1 eV off; no alloy or metallic compound was checked, and of magnetic compounds only two oxides, whose O vacancies were 0.3 and 0.9 eV too high."}, "notes": ["It is in a ferrimagnetic supercell of 56 atoms that repeats every 9.5 Å.", "In the compound the chemical potential of Co is at most its element's, and wherever it is lower, the vacancy costs less by as much.", "The remaining notes are on the crystal's structure and ground state.", "A real form can lie above another if it is made at high pressure or temperature. DFT can also misrank two forms, as r²SCAN puts rutile above anatase, and hcp Co above bcc.", "Without a U, r²SCAN can turn an insulating sulfide or selenide with moments into a metal, as r²SCAN did GaV₄S₈ in our tests, though most such metals had no gap in HSE06 either.", "r²SCAN can give a metal moments that are too large, or that the real one lacks, and can choose the wrong order."], "caution": "The crystal's structure or ground state is in some doubt; see the notes after the results.", "values": {"formation_energy_with_its_atom_put_in_its_element_eV": 1.89, "the_same_with_no_atom_moved_eV": 2.08, "element_as": "ferromagnetic fcc Co (space group Fm-3m, lower in r²SCAN than its usual form)", "change_of_net_moment_muB": -0.7}, "structure": {"origin_choice": 2, "cell": {"a": 9.505}, "sites": [["Ni", "16c", 0, 0, 0], ["Co", "8b", 0.375, 0.375, 0.375], ["S", "32e", 0.242, 0.242, 0.242]], "relaxed_in": "r²SCAN", "starting_structure": "a calculated one from the Materials Project"}, "ground_state": {"method": "r²SCAN", "program": "dft", "energy_above_hull_meV_per_atom": 38, "magnetic_order": "ferrimagnetic"}, "notes_on_the_results": {"notes": ["Relaxing moves the nearest atoms: 4 S by 0.13 Å outwards.", "A learned potential (PET-OMat) gave DFT its first guess, and found no other low minimum by pushing the atoms around this vacancy.", "The remaining notes are on the crystal's structure and ground state.", "The crystal lies 38 meV per atom above another structure of this formula, one from the Materials Project in space group Imma."]}, "run_times": {"this_property": ["The learned potential PET-OMat, relaxations of a supercell with a vacancy (55 atoms, 1 defect position): 52 s on 16 vCPUs (AMD EPYC).", "r²SCAN relaxation in a fixed cell, 2 runs (3×3×3 k-mesh, spin-polarised, 4 steps): 34 s (56 atoms) and 35 s (55 atoms) on 16 vCPUs (AMD EPYC).", "r²SCAN single point, 3 runs (spin-polarised): from 12 s (14 atoms, 1,024 k-points) to 2.2 min (55 atoms, 256 k-points) on 16 vCPUs (AMD EPYC), summing to 2.8 min.", "r²SCAN single point (14 atoms, 108 k-points, spin-polarised): 12 s on 4 vCPUs (AMD EPYC).", "Together these used 78 vCPU-minutes.", "Its runs, timed or not, include those on the perfect crystal, but not any shared ones behind its element's energy."]}}